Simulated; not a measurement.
{"formula": "Ir4SiP", "space_group": "P4/mmm", "property": "optical response and colour of a metal", "method": {"name": "r²SCAN", "program": "dft", "known_error": "In our tests on 21 metals, its reflectance near 633 nm missed the measured one by 4 percentage points in the median, but by 19 to 28 in copper, TiN and AuAl₂, and in an earlier test by 38 in VN."}, "notes": ["The spectrum is that of independent particles, without local fields or spin–orbit coupling. The free electrons' damping isn't calculated, but taken as 0.1 eV. The transitions between bands are smeared by 0.1 eV, and their lifetimes, which would smooth peaks and dips, are left out.", "A reflectance is a flat surface's at normal incidence, and the colour is that of its mirror reflection in daylight. They and ε are means over polarisations. The film is free-standing and has that mean ε, and the sunlight is AM1.5G. The sphere is far smaller than the wavelength, and a value for a range is a mean over photon energy. The dip is the lowest clear local minimum from 390 to 750 nm, and its place is only rough.", "The lowest plasmon is taken as the first energy at which ε₁ rises through zero with an ε₂ under 2, or under 5 if that zero is sharp. The strongest peak of energy loss can lie far higher. Over 8 eV ε₁ often grazes zero, so the plasmon can be many eV wide, and another zero could have counted. Its energy hasn't been tested against measurement."], "values": {"unscreened_plasma_energy_of_free_electrons_eV": 8.46, "polarisation_of_plasmon_and_onset": "none, as they are those of the mean ε", "lowest_plasmon_eV": 22.67, "interband_onset_eV": null, "reflectance_percent": {"450 nm": 40, "550 nm": 41, "633 nm": 72, "650 nm": 78}, "permittivity_at_633_nm": {"ε1": -7.5, "ε2": 4.4}, "dip_in_reflectance": {"wavelength_nm": 500, "reflectance_percent": 35}, "interband_ε2": {"0.5 eV": 36, "0.75 eV": 35, "1 eV": 14, "1.25 eV": 7.4, "1.5 eV": 4.4, "2 eV": 3.8, "3 eV": 15, "5 eV": 9.4}, "plasmonic_quality_−ε1/ε2_at_633_nm": 1.7, "colour_CIELAB": {"L*": 73, "a*": 19, "b*": 7, "C*": 20}, "sunlight_absorbed_by_an_opaque_piece_percent": 27, "daylight_through_a_10_nm_film_percent": 51, "width_of_hyperbolic_range_eV": 0.0, "absorption_of_a_small_sphere_in_water_um2_per_um3": {"400 to 700 nm": 24, "700 to 1350 nm": 1.7}, "mean_interband_ε2_from_800_to_2500_nm": 17}, "structure": {"cell": {"a": 3.942, "c": 5.582}, "sites": [["Ir", "4i", 0, 0.5, 0.2533], ["Si", "1a", 0, 0, 0], ["P", "1d", 0.5, 0.5, 0.5]], "relaxed_in": "r²SCAN", "starting_structure": "a calculated one from the Open Quantum Materials Database"}, "ground_state": {"method": "r²SCAN", "program": "dft", "energy_above_hull_meV_per_atom": 0, "magnetic_order": "none"}, "notes_on_the_results": {"notes": ["The free electrons' plasma energy is 8.46 eV (8.5 across c and 8.4 along c). The mean ε₁ first rises through zero at 2.38 eV, but with an ε₂ of 7.6 that is too damped to count as a plasmon. The lowest zero that is sharp, or has little loss, is the plasmon at 22.67 eV.", "Up to 8 eV, the mean ε₂ of the transitions between bands has local peaks of 16 at 3.1 eV, 11 at 4.6 eV and 10 at 6.4 eV. It is already over 1 at 0.3 eV, the lowest energy that is looked at, so no onset is given. A clear window, in which it stays under 1 just above the plasmon, is looked for only where the plasmon lies under 5 eV.", "Between 0.5 and 5 eV, a small sphere of it in water absorbs with its most prominent peak at 3.64 eV, where its cross-section for each volume is 60 μm² per μm³ and ε is −1.7 + 5.7i. The sphere's plasmon needs ε₁ near −3.5 and a small ε₂.", "From 6.50 eV to 6.69 eV, ε₁ is negative for one polarisation and positive for another, and that is the widest of several such stretches. But to count as hyperbolic it has to be larger in size than ε₂ in both, and no such range is 0.05 eV wide. Within that stretch it comes nearest at 6.60 eV, where ε is 0.36 + 9.7i across c and −0.39 + 10i along c."]}, "run_times": {"this_property": ["r²SCAN single point with independent-particle optics (6 atoms, 640 k-points, 320-point k-mesh for the optics, 88 bands, k·p interpolation between the k-points): 73 s on 4 vCPUs (AMD EPYC)."]}}